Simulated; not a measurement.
{"formula": "K2Cu3PdF12", "space_group": "C2", "property": "refractive index and optical absorption", "method": {"name": "r²SCAN by independent particles, moved to HSE06's gap, without excitons, local fields, phonons or spin–orbit coupling", "program": "dft", "known_error": "We have no test on magnets, and in our tests on 54 other crystals with direct gaps over 1.2 eV, it missed the refractive index measured below the gap by 3% on average."}, "notes": ["The onsets share the error of HSE06's gap. In our tests on 44 magnetic insulators of 3d metals, HSE06 missed the measured gap, mostly an edge of absorption, by 0.7 eV on average, and was usually too wide.", "The remaining notes are on the crystal's structure and ground state.", "r²SCAN can choose the wrong magnetic order, or give one to a crystal that really has none."], "caution": "Some of these results are doubtful; see the notes after them.", "values": {"refractive_index_at_long_wavelengths": 1.7, "electronic_permittivity": 2.89, "refractive_index_at_589_nm": 1.81, "refractive_index_at_589_nm_by_polarisation": {"at 14° from a": 1.69, "along b": 1.77, "at 45° from c": 1.96}, "birefringence_at_long_wavelengths": 0.16, "birefringence_at_589_nm": 0.277, "abbe_number": 6.2, "onset_of_direct_absorption_at_1_per_μm_eV": 3.17, "onset_above_band_gap_eV": 0.0, "onset_of_direct_absorption_at_10_per_μm_eV": 3.18, "direct_absorption_at_589_nm_per_μm": 0, "efficiency_of_an_ideal_solar_cell_0.5_μm_thick_by_direct_absorption_percent": 2.9}, "structure": {"cell": {"a": 12.019, "b": 7.006, "c": 7.675, "beta": 121.49}, "sites": [["K", "4c", 0.096, 0, 0.3123], ["Cu", "2a", 0, 0.5526, 0], ["Cu", "4c", 0.2474, 0.3107, 0.0003], ["Pd", "2b", 0, 0.5725, 0.5], ["F", "4c", 0.0871, 0.5779, 0.3484], ["F", "4c", 0.1147, 0.7753, 0.6685], ["F", "4c", 0.1186, 0.3756, 0.6751], ["F", "4c", 0.1211, 0.753, 0.0587], ["F", "4c", 0.1248, 0.3566, 0.0795], ["F", "4c", 0.179, 0.0598, 0.9389]], "relaxed_in": "r²SCAN", "starting_structure": "a calculated one from the Alexandria database"}, "ground_state": {"method": "r²SCAN", "program": "dft", "energy_above_hull_meV_per_atom": 30, "magnetic_order": "antiferromagnetic", "kind_of_order_is_decided_in_this_method": false}, "notes_on_the_results": {"notes": ["Every transition is moved up by 1.86 eV, which makes the least direct gap 3.17 eV, as in HSE06. That is also its band gap.", "The transition across r²SCAN's least direct gap is weak: its Kane energy 2|p|²/m is 0.09 eV, as a mean over polarisations. No transition at that point up to 3.0 eV higher has a mean Kane energy of 1 eV. But absorption is strong just above that gap, so the transition across the least direct gap doesn't describe the edge.", "Some polarisation reaches 1 per μm at 3.17 eV, and at 3.26 eV all of them do, a spread of 0.09 eV. The first polarisation lies at 50° from c and the last at 18° from a, 90° apart.", "Up to 10 eV, the mean ε₂, smoothed by 0.1 eV, has 5 peaks, of which the lowest in energy and the most prominent are 5.8 at 3.3 eV, 2.4 at 4.2 eV, 2.6 at 6.8 eV and 2.3 at 8.3 eV.", "Sunlight (AM1.5G) offers 1.2 mA/cm² above the band gap of 3.17 eV, of which a film 500 nm thick on a mirror, with no reflection at its front, absorbs 1.1. With only the radiative loss of a perfect absorber with that gap, a film's efficiency would be 2.9%. That is as uncertain as the absorption near the edge.", "The shift exceeds the gap that it corrects, so the strength of the absorption near the edge is uncertain. Where that absorption is strong, the index is uncertain too, even at long wavelengths. In a magnet one shift for all transitions is crude, and those within an ion's own shell, which colour many such crystals, are missing.", "The remaining notes are on the crystal's structure and ground state.", "The crystal's relaxation began in space group R-3m with 18 atoms in the primitive cell, and didn't keep that symmetry.", "The magnetic order is undecided, since the lowest states are too close to rank with confidence.", "Without a U, the gap in r²SCAN of a compound with moments on an open d shell can be several times too narrow."]}, "run_times": {"this_property": ["HSE06 single point with band energies (36 atoms, 18 k-points, bands at 7 k-points, spin-polarised): 1.9 min on 32 vCPUs (Intel Xeon).", "r²SCAN single point with independent-particle optics (36 atoms, 72 k-points, 36-point k-mesh for the optics, 301 bands, k·p interpolation between the k-points, spin-polarised): 1.9 min on 16 vCPUs (AMD EPYC).", "r²SCAN single point with independent-particle optics (36 atoms, 72 k-points, 1 k-point for the optics, 57 empty bands, spin-polarised): 84 s on 16 vCPUs (Intel Xeon).", "Together these used 1.9 vCPU-hours."]}}